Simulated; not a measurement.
{"formula": "MgB7", "space_group": "Imma", "property": "orbital make-up of the electronic states", "method": {"name": "r²SCAN, with Löwdin's projections of the states", "program": "our DFT code", "known_error": "In our tests on 61 crystals, our DFT code and VASP agreed within 0.05 eV on a centre and 1 point on a share nine times in ten, but another choice of orbitals often changes a share by 10 to 60% of itself, and typically moves a centre by 0.1 eV, or by 0.3 for an early metal's d and 0.7 for a metal's p."}, "notes": ["Our DFT code projects the states on free atoms' orbitals, made orthogonal by Löwdin's method, and our own script averages over energy, so counts and shares are approximate.", "A shell's centre is the mean energy of the middle 80% of its filled states, over all its element's atoms, and its marks are the means around their 10% and 90% points. Its count includes its share of the bonds, so a formally empty shell has one too.", "Energies are from the valence-band top, and states are counted down to −17 eV. A shell may have gaps between its marks, so its centre is a mean and needn't be a level. Weight in a distant band can pull a mark far out, and the centre too.", "The shares of the highest filled and the lowest empty state are means over any states that are degenerate with them. Those within 0.3 eV can differ, since a flatter band nearby can outweigh that state.", "The rest of the states lies in shells that aren't named, such as most elements' outer s, or in no orbital, as between the atoms. Most metals' empty p shells aren't projected on, so their neighbours' counts and shares take in part of that weight.", "The remaining notes are on the crystal's structure and ground state.", "The gap in r²SCAN is typically 20 to 30% too narrow, by our tests."], "structure": {"cell": {"a": 5.957, "b": 10.436, "c": 8.1}, "sites": [["Mg", "4c", 0.25, 0.25, 0.25], ["Mg", "4e", 0, 0.25, 0.6348], ["B", "8h", 0, 0.0825, 0.1761], ["B", "8h", 0, 0.1411, 0.3843], ["B", "8h", 0, 0.1662, 0.9755], ["B", "16j", 0.1557, 0.0637, 0.8368], ["B", "16j", 0.2468, 0.078, 0.0447]], "relaxed_in": "r²SCAN", "starting_structure": "a measured one from the Crystallography Open Database"}, "values": {"filled_shells": {"B 2p": {"electrons_per_atom": 2.5, "centre_eV": -4.73, "lower_mark_eV": -10.8, "upper_mark_eV": -1.1}}, "shares_within_0.3_eV_of_the_valence_band_top_percent": {"B 2p": 95, "the rest": 5}, "shares_within_0.3_eV_of_the_conduction_band_bottom_percent": {"B 2p": 66, "the rest": 34}, "shares_of_the_highest_filled_state_percent": {"B 2p": 98, "the rest": 2}, "shares_of_the_lowest_empty_state_percent": {"B 2p": 69, "the rest": 31}}, "ground_state": {"method": "r²SCAN", "program": "our DFT code", "energy_above_hull_meV_per_atom": 0, "magnetic_order": "none"}, "run_times": {"this_property": ["Our DFT code, r²SCAN single point with density of states (32 atoms, 6×6×6 k-mesh, 12×12×12 k-mesh for the density of states): 41 s on 16 vCPUs (AMD EPYC)."]}}